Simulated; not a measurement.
{"formula": "AgScO2", "space_group": "R-3m", "property": "Seebeck coefficient against doping and temperature", "of": {"carriers": "holes"}, "method": {"name": "Boltzmann equation at a constant relaxation time, on HSE06's bands with spin–orbit coupling, as our own script fitted them to its levels and r²SCAN's", "program": "The DFT code and BoltzTraP2 26.3.1"}, "notes": ["BoltzTraP2 interpolated the bands from 558 k-points that symmetry leaves distinct, and misses further points near the edges by about 1 meV.", "Each mass is that of one parabolic band with as many holes and the same conductivity or Seebeck coefficient.", "The values without an axis are for grains of all orientations side by side.", "While one sign of carrier conducts, the coefficient depends on how the relaxation time changes with energy, and not on its length. The second set of values has scattering in proportion to the density of states, which in doped crystals missed measurements by more, nearly always falling short, and sometimes had the wrong sign.", "Doping only moves the Fermi level in the static crystal's bands, which is crude at 10²¹ per cm³. Phonon drag and polarons are left out, and whether the crystal can be so doped or so heated isn't calculated.", "The remaining notes are on the crystal's structure and ground state.", "r²SCAN puts Cu's and Ag's filled d levels too high, so such a compound's gap is typically 0.8 to 1.5 eV too narrow, and can close."], "caution": "Some of these results are doubtful; see the notes after them.", "values": {"net_doping_per_cm3": [1e+18, 1e+19, 1e+20, 1e+21], "seebeck_coefficient_microvolt_per_K": {"300 K": [681, 483, 290, 130], "600 K": [788, 589, 392, 205], "900 K": [834, 636, 438, 243]}, "seebeck_coefficient_with_scattering_by_density_of_states_microvolt_per_K": {"300 K": [604, 406, 213, 56], "600 K": [726, 528, 333, 162], "900 K": [812, 614, 417, 237]}, "seebeck_coefficient_by_axis_microvolt_per_K": {"a": {"300 K": [684, 486, 293, 134], "600 K": [793, 595, 398, 211], "900 K": [839, 641, 443, 248]}, "c": {"300 K": [670, 472, 278, 113], "600 K": [765, 566, 369, 180], "900 K": [809, 610, 412, 218]}}, "conductivity_over_relaxation_time_1e18_per_ohm_m_s": {"300 K": [0.03, 0.3, 2.9, 24], "600 K": [0.021, 0.21, 2.1, 19], "900 K": [0.018, 0.18, 1.8, 17]}, "conductivity_over_relaxation_time_by_axis_1e18_per_ohm_m_s": {"a": {"300 K": [0.035, 0.35, 3.4, 28], "600 K": [0.026, 0.26, 2.6, 24], "900 K": [0.022, 0.22, 2.2, 21]}, "c": {"300 K": [0.02, 0.2, 2.0, 15], "600 K": [0.013, 0.13, 1.2, 11], "900 K": [0.0095, 0.095, 0.94, 8.6]}}, "fermi_level_below_the_valence_band_top_eV": {"300 K": [-0.14, -0.08, -0.02, 0.06], "600 K": [-0.35, -0.23, -0.11, 0.02], "900 K": [-0.58, -0.4, -0.22, -0.03]}, "conductivity_mass_in_electron_masses": {"300 K": [0.94, 0.94, 0.97, 1.2], "600 K": [1.3, 1.3, 1.3, 1.5], "900 K": [1.6, 1.6, 1.6, 1.6]}, "seebeck_mass_in_electron_masses": {"300 K": [4.3, 4.3, 4.4, 5.0], "600 K": [4.9, 4.9, 4.9, 5.0], "900 K": [4.7, 4.7, 4.7, 4.6]}, "highest_power_factor_over_relaxation_time_1e10_W_per_m_K2_s": {"300 K": 40, "600 K": 81, "900 K": 100}, "doping_at_that_power_factor_per_cm3": {"300 K": 1e+21, "600 K": 1e+21, "900 K": 1e+21}, "seebeck_coefficient_at_that_power_factor_microvolt_per_K": {"300 K": 132, "600 K": 205, "900 K": 243}, "gap_of_these_bands_eV": 3.5}, "structure": {"cell": {"a": 3.204, "c": 18.604}, "sites": [["Ag", "3a", 0, 0, 0], ["Sc", "3b", 0, 0, 0.5], ["O", "6c", 0, 0, 0.1116]], "relaxed_in": "r²SCAN", "starting_structure": "a calculated one from the Materials Project"}, "ground_state": {"method": "r²SCAN", "program": "dft", "energy_above_hull_meV_per_atom": 0, "magnetic_order": "none"}, "notes_on_the_results": {"notes": ["The bands are r²SCAN's, corrected by a fit to HSE06's own levels at 62 k-points. Near the edges the fit misses a point that is left out of it by about 2 meV, on average.", "The bands have a gap of 3.50 eV, against a gap of 2.50 eV in r²SCAN with spin–orbit coupling.", "Within 0.3 eV of their top, the valence bands have maxima at the zone-boundary point k = (0.5, 0, 0.5) (3 valleys). Here k is in the reciprocal axes of the conventional cell. Valleys with a barrier of under 15 meV between them count as one.", "The highest power factor is sought among the dopings of 10¹⁷ to 10²¹ per cm³ that give the coefficient the carriers' own sign, and leave the Fermi level within 0.5 eV of the gap. At 600 and 900 K it is still rising at one of those limits."], "on_the_method": {"known_error": "In our only tests with gaps over 1 eV in r²SCAN, on three oxides and TiCoSb, whose gaps reach 2.2 eV, it fell short of all 14 measured coefficients, typically by a third."}}, "run_times": {"this_property": ["r²SCAN+SOC single point with band energies, 4 runs (4 atoms, 196 k-points): from 7 s (bands at 14 k-points) to 12 s (bands at 80 k-points) on 4 vCPUs (AMD EPYC), summing to 35 s.", "r²SCAN+SOC single point with band energies, 2 runs (4 atoms, 196 k-points): 8 s (bands at 244 k-points) and 11 s (bands at 259 k-points) on 16 vCPUs (AMD EPYC).", "Gaussian-process model of a hybrid's correction to the bands, 3 runs: 2 s each on 4 vCPUs (AMD EPYC), summing to 6 s.", "HSE06+SOC single point with band energies, 2 runs (4 atoms, 100 k-points, light settings): 23 s (bands at 20 k-points) and 27 s (bands at 28 k-points) on 16 vCPUs (AMD EPYC).", "BoltzTraP2, band interpolation and Boltzmann transport (4 atoms, 3 bands, 558 irreducible k-points): 10 s on 4 vCPUs (AMD EPYC).", "BoltzTraP2, band interpolation and search for valleys (4 atoms, 3 bands, 558 irreducible k-points): 8 s on 4 vCPUs (AMD EPYC).", "Together these used 22 vCPU-minutes."]}}